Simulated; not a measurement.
{"formula": "Cs2Mg2S3", "space_group": "C2/m", "property": "Bader charges", "method": {"name": "r²SCAN+rVV10, with Bader's analysis of the density", "program": "our DFT code", "known_error": "In our tests on over 100 crystals, our DFT code's and VASP's mean charges of an element differed by 0.01 e in the median, and by about 0.3 e at most, in perchlorates, where our DFT code's match a calculation with all the electrons."}, "notes": ["Sites are numbered by element in the order of the structure's list, and are given only where an element's atoms differ by 0.05 e or more.", "A Bader charge is not an oxidation state: in a salt it's usually smaller, and in an alloy it also counts how the atoms share the space.", "Our own script averages the atoms' charges, and gives any maximum of the density on a bond between two like atoms of a non-metal or metalloid to those atoms.", "The remaining notes are on the crystal's structure and ground state.", "The gap in r²SCAN+rVV10 is typically 20 to 30% too narrow, by our tests."], "values": {"mean_charges_e": {"Cs": 0.79, "Mg": 1.67, "S": -1.64}, "charges_of_unlike_sites_e": {"S1": -1.6, "S2": -1.66}, "mean_basin_volumes_Å3": {"Cs": 37.7, "Mg": 6.3, "S": 38.8}}, "structure": {"cell": {"a": 13.685, "b": 4.159, "c": 8.591, "beta": 123.27}, "sites": [["Cs", "4i", 0.4294, 0, 0.6446], ["Mg", "4i", 0.1916, 0, 0.0658], ["S", "2a", 0, 0, 0], ["S", "4i", 0.1955, 0, 0.7775]], "relaxed_in": "r²SCAN+rVV10", "starting_structure": "a calculated one from the Alexandria database"}, "ground_state": {"method": "r²SCAN+rVV10", "program": "our DFT code", "energy_above_hull_meV_per_atom": 22, "magnetic_order": "none"}, "run_times": {"this_property": ["Our DFT code, r²SCAN+rVV10 single point with Bader charges (7 atoms, 200 k-points): 35 s on 4 vCPUs (Intel Xeon)."]}}